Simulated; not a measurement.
{"formula": "Ba3FeN3", "space_group": "P6_3/m", "property": "magnetic ground state among collinear orders", "method": {"name": "r²SCAN", "program": "dft", "known_error": "On insulators without a U in our tests, it told rightly whether a magnet has a net moment or is an antiferromagnet in 124 of 135, missed measured ordered moments by 0.4 μB on average, and gave an order to 9 of 22 that really have none."}, "notes": ["The moments are spins alone, and a site's is that within a sphere whose radius is about 0.4 of its atom's shortest bond."], "caution": "Some of these results are doubtful; see the notes after them.", "values": {"magnetic_order": "antiferromagnetic", "kind_of_order_is_decided_in_this_method": true, "net_moment_μB_per_formula_unit": 0.0, "site_moments_μB": {"Fe": [1.56, -1.56], "N": [0.06, -0.06]}, "list_of_orders": [{"order": "the ground state's order (spins opposed in all of the Fe–Fe pairs at 5.44 Å)", "energy_meV_per_magnetic_atom": -53}, {"order": "spins opposed in half of the Fe–Fe pairs at 5.44 Å", "energy_meV_per_magnetic_atom": -29}, {"order": "spins opposed in 1/3 of the Fe–Fe pairs at 5.44 Å", "energy_meV_per_magnetic_atom": -28}, {"order": "spins opposed in 2/3 of the Fe–Fe pairs at 5.44 Å", "energy_meV_per_magnetic_atom": -4.7}, {"order": "parallel spins", "energy_meV_per_magnetic_atom": 0}]}, "structure": {"cell": {"a": 8.103, "c": 5.556}, "sites": [["Ba", "6h", 0.3634, 0.0837, 0.25], ["Fe", "2c", "1/3", "2/3", 0.25], ["N", "6h", 0.1294, 0.6823, 0.25]], "relaxed_in": "r²SCAN", "starting_structure": "a calculated one from the Materials Project"}, "ground_state": {"method": "r²SCAN", "program": "dft", "energy_above_hull_meV_per_atom": 0}, "notes_on_the_results": {"notes": ["By their coarse meshes of k-points, the list's energies can be several meV off.", "Spins are opposed in all of the Fe–Fe pairs at 5.44 Å and in none at 5.56 Å. The spins form alternating (001) layers, 2.8 Å apart.", "This is the lowest state found from ten collinear starts. The list's distances and energies, per Fe, are from rougher runs with fewer k-points, on the structure relaxed from parallel spins. With the full k-points, and relaxed only where that promised a gain, this state lies 53 meV per Fe below parallel spins. The list leaves out the state without moments, which lies at +789. In the list, the states at −29, −4.7 and 0 are metals.", "Calculated moments can open a gap as narrow as this crystal's in one that is really a metal, as r²SCAN's do in TaSe₂, though a real gap may also be wider."]}}